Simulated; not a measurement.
{"material": "amorphous Sn₆₂In₃₈ oxide", "family": "amorphous oxide semiconductors", "design": {"base": "In", "second": "Sn", "second_percent": 62, "third": null, "third_percent": 0, "fourth": null, "fourth_percent": 0}, "nominal_atomic_percent": {"In": 13.52, "O": 64.41, "Sn": 22.06}, "method": "One cell of this glass, which learned potentials quenched from the melt and DFT then relaxed. One cell's values scatter about the glass's. Springs kept the hot anions from pairing. So fast a quench leaves more disorder than a real glass has, and the composition may really crystallise or unmix. VASP then calculated the cells in r²SCAN+rVV10 at one k-point, without spin. A cell counts as relaxed if no force is over 0.15 eV/Å. A learned potential proposes how the ions follow a strain or a field, and directions in which it slides are pinned. That can leave one cell's modulus a fifth too high. The moduli are Voigt's averages, an upper bound. Neighbours are counted within 1.32 times the cation's usual distance to its three nearest anions, and their means are over the cations. The mean bond length averages each kind of bond's median. The formation energy is from the elements' crystals and molecules, whose runs had their own cutoff and k-meshes, with no correction. The electrons' responses are plain r²SCAN's. ε∞ is from our DFT code, by perturbation theory on a 3×3×3 mesh, with the cells as VASP had relaxed them. The ions' part of κ is VASP's, with Born charges from a finite field at one k-point. The spectrum is VASP's, of independent electrons on a 3×3×3 mesh, with the empty bands raised by HSE06's shift. Tauc's line is fitted where α is 30,000 to 200,000 per cm, and no gap is given where it ends well below the cells' lowest transitions. The index is at 633 nm, from our DFT code's ε∞, with that spectrum's dispersion.", "check_against_measurements": {"summary": "Against measurements on dense films and bulk glasses of oxides and oxynitrides, this method's mean error, and its root-mean-square error in a change, were: density 1% low and 5% (45 cases); Young's modulus 18% low and 21% (29 cases); index 1% high and 3% (34 cases); dielectric constant κ 3% low and 37% (76 cases); Tauc gap 13% low and 23% (31 cases, and 1 with no value). Over amorphous materials of all sorts, they were 1% high and 2% for 50 bond lengths, and 1% high and 13% for 53 coordination numbers. No formation energy or thermal conductivity was compared. Those cases had ε∞ from VASP's finite field at one k-point, so the index and κ with our DFT code's ε∞ haven't been compared with measurements.", "properties": {"density": {"bar": "met", "least_change_taken_as_resolved": "12%"}, "Young's modulus": {"bar": "missed, with an error in a change of 21% (23% among films), against a bar of 11% and 64% for predicting no change", "least_change_taken_as_resolved": "26%"}, "refractive index": {"bar": "missed, with an error in a change of 4.1% among films, against a bar of 3.5% and 19% for predicting no change", "least_change_taken_as_resolved": "7%"}, "dielectric constant κ": {"bar": "missed, with an error in a change of 37% (45% among films), against a bar of 15% and 90% for predicting no change", "least_change_taken_as_resolved": "57%"}, "mean bond length": {"bar": "missed, with an error in a change of 2.7% among films, against a bar of 2% and 22% for predicting no change", "least_change_taken_as_resolved": "4%"}, "mean coordination number": {"bar": "missed, with an error in a change of 13% (15% among films), against a bar of 10% and 69% for predicting no change", "least_change_taken_as_resolved": "17%"}}}, "atoms_in_the_cell": {"In": 14, "O": 65, "Sn": 22}, "density_g_per_cm3": 6.872, "youngs_modulus_gpa": 139.71, "mean_coordination": 6.028, "mean_bond_length_angstrom": 2.105, "formation_energy_ev_per_atom": -1.786, "static_dielectric_constant": 20.697, "refractive_index": 2.189, "tauc_gap_ev": 2.042, "bulk_modulus_gpa": 128.693, "shear_modulus_gpa": 52.958, "electronic_dielectric_constant": 4.505, "hse06_gap_between_levels_at_gamma_ev": 1.863, "failures": [], "structure_from_the_learned_potential": {"cubic_cell_side_angstrom": 10.867, "positions_angstrom": {"In": [[5.766, 8.074, 8.347], [0.207, 5.837, 1.194], [9.654, 9.058, 1.882], [4.345, 2.181, 4.31], [0.327, 3.268, 9.509], [0.142, 7.312, 4.213], [8.611, 0.777, 10.614], [7.478, 3.719, 8.738], [8.302, 9.81, 4.638], [2.989, 8.327, 0.855], [5.15, 5.592, 6.168], [3.524, 2.941, 1.011], [6.39, 8.813, 0.828], [1.664, 0.187, 8.07]], "O": [[5.482, 10.21, 8.157], [1.434, 6.62, 7.611], [6.094, 1.909, 8.893], [9.089, 5.619, 0.46], [1.213, 3.293, 5.324], [1.249, 5.71, 3.086], [7.106, 8.121, 4.068], [2.656, 4.244, 7.905], [8.245, 0.257, 8.641], [3.409, 1.267, 8.697], [9.178, 8.354, 6.025], [9.367, 6.985, 2.911], [0.943, 0.554, 5.889], [6.541, 0.129, 0.268], [2.596, 3.358, 2.948], [6.527, 10.39, 5.841], [4.194, 3.928, 10.107], [4.672, 9.101, 10.51], [6.392, 6.848, 9.975], [5.337, 6.221, 4.127], [4.411, 8.554, 5.526], [5.011, 1.996, 2.362], [8.133, 1.872, 1.507], [2.083, 9.895, 2.151], [0.164, 9.55, 8.156], [5.391, 9.763, 2.474], [7.741, 5.226, 5.199], [6.58, 6.99, 6.724], [7.993, 2.712, 6.751], [7.657, 4.314, 2.843], [10.657, 3.851, 7.48], [2.964, 9.65, 7.308], [8.059, 10.351, 2.66], [3.618, 0.884, 0.541], [3.753, 6.428, 0.004], [7.936, 8.346, 8.441], [10.381, 5.967, 5.704], [3.506, 7.414, 2.709], [4.954, 1.634, 6.471], [1.804, 10.303, 10.135], [10.399, 3.87, 1.906], [2.17, 7.86, 9.797], [8.473, 5.511, 8.359], [6.346, 6.838, 1.724], [1.417, 2.404, 0.269], [5.698, 4.275, 7.668], [0.492, 7.947, 1.072], [6.756, 1.736, 4.252], [1.609, 8.59, 5.008], [2.677, 6.034, 5.383], [10.248, 7.298, 9.349], [9.028, 0.293, 6.199], [0.119, 1.499, 8.327], [9.756, 2.626, 4.547], [4.064, 6.863, 7.789], [3.418, 0.271, 4.608], [10.338, 10.549, 0.395], [1.147, 5.045, 10.306], [10.442, 9.478, 3.765], [8.356, 8.551, 0.331], [4.495, 4.635, 1.912], [6.861, 4.155, 10.779], [4.286, 4.091, 4.933], [0.871, 1.178, 2.883], [9.119, 2.879, 10.063]], "Sn": [[9.187, 9.651, 7.605], [10.488, 2.027, 6.404], [2.686, 7.804, 6.509], [4.781, 0.21, 9.93], [0.442, 8.778, 10.019], [3.38, 5.361, 3.458], [1.439, 10.46, 4.124], [8.518, 3.771, 1.046], [5.094, 8.198, 3.691], [2.626, 5.969, 9.245], [1.175, 4.947, 6.482], [6.562, 0.798, 2.321], [7.888, 3.28, 4.661], [0.641, 3.144, 3.379], [8.547, 6.51, 6.629], [4.308, 2.998, 8.268], [6.953, 0.988, 7.186], [5.426, 5.474, 0.361], [4.477, 10.478, 6.243], [1.504, 0.529, 0.918], [8.436, 6.925, 9.92], [7.477, 6.283, 3.337]]}}, "structure_relaxed_by_dft": {"cubic_cell_side_angstrom": 10.831, "positions_angstrom": {"In": [[5.738, 8.054, 8.333], [0.204, 5.817, 1.189], [9.633, 9.023, 1.867], [4.303, 2.176, 4.285], [0.326, 3.256, 9.472], [0.146, 7.284, 4.204], [8.594, 0.774, 10.58], [7.456, 3.703, 8.711], [8.284, 9.787, 4.61], [2.982, 8.306, 0.853], [5.136, 5.584, 6.148], [3.511, 2.936, 1.001], [6.374, 8.8, 0.822], [1.656, 0.193, 8.039]], "O": [[5.474, 10.186, 8.119], [1.411, 6.59, 7.597], [6.059, 1.901, 8.879], [9.046, 5.603, 0.466], [1.221, 3.274, 5.308], [1.242, 5.665, 3.086], [7.087, 8.103, 4.059], [2.626, 4.212, 7.876], [8.213, 0.253, 8.609], [3.388, 1.268, 8.664], [9.161, 8.326, 5.997], [9.341, 6.958, 2.894], [0.951, 0.562, 5.87], [6.52, 0.142, 0.256], [2.594, 3.327, 2.94], [6.509, 10.35, 5.81], [4.161, 3.94, 10.055], [4.661, 9.074, 10.452], [6.369, 6.813, 9.935], [5.336, 6.196, 4.106], [4.392, 8.512, 5.513], [5.006, 2.011, 2.349], [8.119, 1.856, 1.518], [2.086, 9.864, 2.155], [0.183, 9.497, 8.104], [5.35, 9.743, 2.466], [7.71, 5.213, 5.188], [6.557, 6.985, 6.707], [7.965, 2.699, 6.732], [7.619, 4.297, 2.829], [10.6, 3.833, 7.452], [2.966, 9.615, 7.3], [8.016, 10.289, 2.62], [3.611, 0.882, 0.541], [3.74, 6.417, 0.022], [7.919, 8.323, 8.416], [10.339, 5.935, 5.677], [3.478, 7.391, 2.713], [4.926, 1.635, 6.447], [1.809, 10.271, 10.101], [10.354, 3.859, 1.899], [2.179, 7.835, 9.743], [8.449, 5.492, 8.334], [6.327, 6.827, 1.715], [1.407, 2.4, 0.269], [5.689, 4.263, 7.637], [0.513, 7.918, 1.071], [6.743, 1.708, 4.244], [1.598, 8.566, 5.006], [2.665, 6.02, 5.367], [10.229, 7.253, 9.328], [9.015, 0.297, 6.165], [0.09, 1.476, 8.315], [9.717, 2.636, 4.533], [4.049, 6.823, 7.776], [3.409, 0.256, 4.583], [10.312, 10.514, 0.39], [1.152, 5.02, 10.283], [10.404, 9.457, 3.752], [8.336, 8.526, 0.318], [4.483, 4.623, 1.914], [6.828, 4.126, 10.748], [4.278, 4.078, 4.926], [0.85, 1.178, 2.876], [9.086, 2.869, 10.028]], "Sn": [[9.166, 9.622, 7.574], [10.437, 2.014, 6.387], [2.663, 7.776, 6.511], [4.77, 0.224, 9.889], [0.453, 8.742, 9.974], [3.369, 5.346, 3.453], [1.431, 10.427, 4.108], [8.486, 3.751, 1.043], [5.076, 8.172, 3.677], [2.632, 5.933, 9.224], [1.164, 4.924, 6.459], [6.536, 0.797, 2.31], [7.844, 3.274, 4.646], [0.637, 3.143, 3.369], [8.518, 6.494, 6.611], [4.286, 2.993, 8.222], [6.918, 0.983, 7.167], [5.41, 5.458, 0.363], [4.464, 10.438, 6.215], [1.497, 0.528, 0.92], [8.408, 6.897, 9.887], [7.454, 6.266, 3.324]]}}, "run_times": ["melt and quench on the learned potential PET-MAD-S 1.6, 3 runs (101 to 104 atoms): 3,300 to 8,078 s each on 16 vCPUs (AMD EPYC).", "melt and quench on the learned potential PET-MAD-S 1.6, 3 runs (101 to 104 atoms): 8,531 to 8,857 s each on 4 vCPUs (AMD EPYC).", "r²SCAN response to a field in our DFT code, 4 runs (101 to 104 atoms): 28 to 32 s each on one H100."]}